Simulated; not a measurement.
{"material": "amorphous B₁O₀.₃₃N₀.₇₈ on 4H-SiC", "family": "amorphous insulators on GaN and silicon carbide", "design": {"channel": "4H-SiC", "host": "B", "guest": null, "share": 0.4, "nitrogen": 0.7}, "what": "one periodic stack of amorphous B₁O₀.₃₃N₀.₇₈ and 4H-SiC(0001), with two interfaces", "formula": "B68C120H24N60O24Si120", "method": "Quenched from the melt with the learned potential PET-MAD, and partly relaxed in r²SCAN with the channel's inner planes held. The barriers use this stack's line-up, HSE06 edges for the channel, and dielectric-dependent PBE0 edges for the vibrating glass. The channel is two mirrored halves, whose backs are capped with hydrogen and face each other across a gap.", "check_against_measurements": {"summary": "Barriers for holes were compared with 18 photoemission values from three groups, mostly of simple oxides on GaN. A change of insulator within one group's values was 0.63 eV off, against 1.03 eV for predicting no change, but among the metal oxides alone it was hardly better than predicting no change. Barriers for electrons failed the same check (1.6 eV off, no better than no change), and oxynitrides, the interface's own dipole and the other properties are unchecked.", "properties": {"barrier for holes": {"bar": "missed, with an error in a change of 0.63 eV, where 0.5 was allowed and predicting no change gives 1.03", "least_change_taken_as_resolved": "0.65 eV"}}, "failed": {"barrier for electrons": "an error in a change of 1.63 eV, against a bar of 0.50 and 1.60 for predicting no change"}}, "known_limit": "Against 12 measured cases on GaN and SiC, ten of this method's conduction edges were within about 0.8 eV, as often high as low. MgO's was about 3 eV too low, and that of an oxide of Al and Ti 1.5 eV too high. So a change in the barrier for electrons between insulators was no better than predicting none.", "caveats": ["By our own rule, a cell is partly crystallised if its cations' strongest Bragg peak is over half a perfect crystal's. Glassy ones have 0.15 to 0.4 of it, and some lie between.", "The hybrid's gaps of these glasses can miss those of real films by about 2 eV either way. Silica's is 9.9 eV against a measured 8.9 (Afanas'ev and Stesmans, 2000), and MgO's barriers on GaN are 2.3 eV for holes and 0.1 for electrons, against a measured 1.2 and 2.8 (Supardan and colleagues, 2019)."], "quench_ps": 13.8, "partly_crystallised": false, "strongest_bragg_peak_of_the_cations": 0.166, "barriers_ev": {"electrons": 2.103, "holes": 0.932}, "r2scan_gap_at_one_k_point_ev": 0.958, "largest_force_left_ev_angstrom": 0.126, "structure_from_learned_potential": {"lattice_angstrom": [[9.228, 5.328, 0.0], [-9.228, 5.328, 0.0], [0.0, 0.0, 46.775]], "sites_fractional": [["Si", 1.0, 0.4919, 0.5846], ["Si", 0.1572, 0.8224, 0.5856], ["Si", 0.0029, 0.0053, 0.582], ["Si", 0.164, 0.3359, 0.5843], ["Si", 0.3361, 0.6811, 0.5852], ["Si", 0.3292, 0.1784, 0.5893], ["Si", 0.5048, 0.5156, 0.5879], ["Si", 0.6722, 0.8492, 0.5886], ["Si", 0.4998, 0.0064, 0.5857], ["Si", 0.6674, 0.3421, 0.5863], ["Si", 0.8381, 0.6822, 0.5855], ["Si", 0.836, 0.1699, 0.5844], ["C", 0.1649, 0.6637, 0.571], ["C", 0.328, 0.0032, 0.5759], ["C", 0.1698, 0.1726, 0.5715], ["C", 0.3357, 0.5087, 0.5741], ["C", 0.5054, 0.8426, 0.5725], ["C", 0.4992, 0.3416, 0.5745], ["C", 0.6694, 0.6785, 0.5739], ["C", 0.8335, 0.0029, 0.5715], ["C", 0.6665, 0.1734, 0.5733], ["C", 0.8361, 0.5081, 0.574], ["C", 0.0034, 0.8381, 0.5705], ["C", 0.9991, 0.3317, 0.5695], ["Si", 0.1663, 0.6658, 0.5314], ["Si", 0.3318, 0.0009, 0.5332], ["Si", 0.168, 0.1678, 0.5316], ["Si", 0.334, 0.5018, 0.5327], ["Si", 0.5017, 0.8348, 0.5322], ["Si", 0.4993, 0.3348, 0.533], ["Si", 0.6669, 0.6692, 0.5327], ["Si", 0.8324, 0.9997, 0.5316], ["Si", 0.6666, 0.168, 0.5323], ["Si", 0.8338, 0.5016, 0.5325], ["Si", 0.0008, 0.8335, 0.5311], ["Si", 0.9999, 0.3328, 0.5308], ["C", 0.1667, 0.5, 0.5187], ["C", 0.3333, 0.8333, 0.5187], ["C", 0.1667, 1.0, 0.5187], ["C", 0.3333, 0.3333, 0.5187], ["C", 0.5, 0.6667, 0.5187], ["C", 0.5, 0.1667, 0.5187], ["C", 0.6667, 0.5, 0.5187], ["C", 0.8333, 0.8333, 0.5187], ["C", 0.6667, 1.0, 0.5187], ["C", 0.8333, 0.3333, 0.5187], ["C", 0.0, 0.6667, 0.5187], ["C", 0.0, 0.1667, 0.5187], ["Si", 0.1667, 0.5, 0.4782], ["Si", 0.3333, 0.8333, 0.4782], ["Si", 0.1667, 1.0, 0.4782], ["Si", 0.3333, 0.3333, 0.4782], ["Si", 0.5, 0.6667, 0.4782], ["Si", 0.5, 0.1667, 0.4782], ["Si", 0.6667, 0.5, 0.4782], ["Si", 0.8333, 0.8333, 0.4782], ["Si", 0.6667, 1.0, 0.4782], ["Si", 0.8333, 0.3333, 0.4782], ["Si", 0.0, 0.6667, 0.4782], ["Si", 0.0, 0.1667, 0.4782], ["C", 0.1667, 0.6667, 0.4647], ["C", 0.3333, 0.0, 0.4647], ["C", 0.1667, 0.1667, 0.4647], ["C", 0.3333, 0.5, 0.4647], ["C", 0.5, 0.8333, 0.4647], ["C", 0.5, 0.3333, 0.4647], ["C", 0.6667, 0.6667, 0.4647], ["C", 0.8333, 0.0, 0.4647], ["C", 0.6667, 0.1667, 0.4647], ["C", 0.8333, 0.5, 0.4647], ["C", 0.0, 0.8333, 0.4647], ["C", 0.0, 0.3333, 0.4647], ["Si", 0.1667, 0.6667, 0.4244], ["Si", 0.3333, 0.0, 0.4244], ["Si", 0.1667, 0.1667, 0.4244], ["Si", 0.3333, 0.5, 0.4244], ["Si", 0.5, 0.8333, 0.4244], ["Si", 0.5, 0.3333, 0.4244], ["Si", 0.6667, 0.6667, 0.4244], ["Si", 0.8333, 0.0, 0.4244], ["Si", 0.6667, 0.1667, 0.4244], ["Si", 0.8333, 0.5, 0.4244], ["Si", 0.0, 0.8333, 0.4244], ["Si", 0.0, 0.3333, 0.4244], ["C", 1.0, 0.5, 0.411], ["C", 0.1667, 0.8333, 0.411], ["C", 0.0, 0.0, 0.411], ["C", 0.1667, 0.3333, 0.411], ["C", 0.3333, 0.6667, 0.411], ["C", 0.3333, 0.1667, 0.411], ["C", 0.5, 0.5, 0.411], ["C", 0.6667, 0.8333, 0.411], ["C", 0.5, 1.0, 0.411], ["C", 0.6667, 0.3333, 0.411], ["C", 0.8333, 0.6667, 0.411], ["C", 0.8333, 0.1667, 0.411], ["Si", 1.0, 0.5, 0.3706], ["Si", 0.1667, 0.8333, 0.3706], ["Si", 0.0, 0.0, 0.3706], ["Si", 0.1667, 0.3333, 0.3706], ["Si", 0.3333, 0.6667, 0.3706], ["Si", 0.3333, 0.1667, 0.3706], ["Si", 0.5, 0.5, 0.3706], ["Si", 0.6667, 0.8333, 0.3706], ["Si", 0.5, 1.0, 0.3706], ["Si", 0.6667, 0.3333, 0.3706], ["Si", 0.8333, 0.6667, 0.3706], ["Si", 0.8333, 0.1667, 0.3706], ["C", 0.1667, 0.6667, 0.3571], ["C", 0.3333, 0.0, 0.3571], ["C", 0.1667, 0.1667, 0.3571], ["C", 0.3333, 0.5, 0.3571], ["C", 0.5, 0.8333, 0.3571], ["C", 0.5, 0.3333, 0.3571], ["C", 0.6667, 0.6667, 0.3571], ["C", 0.8333, 0.0, 0.3571], ["C", 0.6667, 0.1667, 0.3571], ["C", 0.8333, 0.5, 0.3571], ["C", 0.0, 0.8333, 0.3571], ["C", 0.0, 0.3333, 0.3571], ["H", 0.1667, 0.6667, 0.3342], ["H", 0.3333, 0.0, 0.3342], ["H", 0.1667, 0.1667, 0.3342], ["H", 0.3333, 0.5, 0.3342], ["H", 0.5, 0.8333, 0.3342], ["H", 0.5, 0.3333, 0.3342], ["H", 0.6667, 0.6667, 0.3342], ["H", 0.8333, 0.0, 0.3342], ["H", 0.6667, 0.1667, 0.3342], ["H", 0.8333, 0.5, 0.3342], ["H", 0.0, 0.8333, 0.3342], ["H", 0.0, 0.3333, 0.3342], ["Si", 0.9973, 0.4981, 0.0003], ["Si", 0.1598, 0.8243, 1.0], ["Si", 0.0118, 0.0075, 0.9993], ["Si", 0.1613, 0.33, 0.0008], ["Si", 0.3273, 0.6745, 0.9979], ["Si", 0.3323, 0.1575, 0.0009], ["Si", 0.5067, 0.5038, 0.9986], ["Si", 0.669, 0.8349, 0.0068], ["Si", 0.5042, 0.0097, 0.9994], ["Si", 0.67, 0.3367, 0.0006], ["Si", 0.8397, 0.6743, 0.0002], ["Si", 0.8256, 0.1635, 0.0018], ["C", 0.1637, 0.6631, 0.0146], ["C", 0.3326, 0.9922, 0.0138], ["C", 0.1723, 0.1704, 0.0141], ["C", 0.3346, 0.5045, 0.0093], ["C", 0.502, 0.8375, 0.0115], ["C", 0.4985, 0.333, 0.0128], ["C", 0.6689, 0.6682, 0.0138], ["C", 0.8388, 0.0012, 0.0128], ["C", 0.6665, 0.1702, 0.015], ["C", 0.835, 0.505, 0.0136], ["C", 0.0031, 0.839, 0.0136], ["C", 0.9955, 0.3296, 0.0146], ["Si", 0.166, 0.6658, 0.0541], ["Si", 0.3333, 0.9984, 0.0538], ["Si", 0.168, 0.1674, 0.0542], ["Si", 0.3333, 0.5006, 0.0527], ["Si", 0.4993, 0.8341, 0.054], ["Si", 0.4992, 0.3332, 0.0535], ["Si", 0.6671, 0.6661, 0.0547], ["Si", 0.8354, 0.0006, 0.0545], ["Si", 0.6665, 0.1681, 0.0546], ["Si", 0.8342, 0.5011, 0.0538], ["Si", 0.0013, 0.8346, 0.0538], ["Si", 0.9989, 0.333, 0.0543], ["C", 0.1667, 0.5, 0.0672], ["C", 0.3333, 0.8333, 0.0672], ["C", 0.1667, 1.0, 0.0672], ["C", 0.3333, 0.3333, 0.0672], ["C", 0.5, 0.6667, 0.0672], ["C", 0.5, 0.1667, 0.0672], ["C", 0.6667, 0.5, 0.0672], ["C", 0.8333, 0.8333, 0.0672], ["C", 0.6667, 1.0, 0.0672], ["C", 0.8333, 0.3333, 0.0672], ["C", 0.0, 0.6667, 0.0672], ["C", 0.0, 0.1667, 0.0672], ["Si", 0.1667, 0.5, 0.1077], ["Si", 0.3333, 0.8333, 0.1077], ["Si", 0.1667, 1.0, 0.1077], ["Si", 0.3333, 0.3333, 0.1077], ["Si", 0.5, 0.6667, 0.1077], ["Si", 0.5, 0.1667, 0.1077], ["Si", 0.6667, 0.5, 0.1077], ["Si", 0.8333, 0.8333, 0.1077], ["Si", 0.6667, 1.0, 0.1077], ["Si", 0.8333, 0.3333, 0.1077], ["Si", 0.0, 0.6667, 0.1077], ["Si", 0.0, 0.1667, 0.1077], ["C", 0.1667, 0.6667, 0.1211], ["C", 0.3333, 0.0, 0.1211], ["C", 0.1667, 0.1667, 0.1211], ["C", 0.3333, 0.5, 0.1211], ["C", 0.5, 0.8333, 0.1211], ["C", 0.5, 0.3333, 0.1211], ["C", 0.6667, 0.6667, 0.1211], ["C", 0.8333, 0.0, 0.1211], ["C", 0.6667, 0.1667, 0.1211], ["C", 0.8333, 0.5, 0.1211], ["C", 0.0, 0.8333, 0.1211], ["C", 0.0, 0.3333, 0.1211], ["Si", 0.1667, 0.6667, 0.1615], ["Si", 0.3333, 0.0, 0.1615], ["Si", 0.1667, 0.1667, 0.1615], ["Si", 0.3333, 0.5, 0.1615], ["Si", 0.5, 0.8333, 0.1615], ["Si", 0.5, 0.3333, 0.1615], ["Si", 0.6667, 0.6667, 0.1615], ["Si", 0.8333, 0.0, 0.1615], ["Si", 0.6667, 0.1667, 0.1615], ["Si", 0.8333, 0.5, 0.1615], ["Si", 0.0, 0.8333, 0.1615], ["Si", 0.0, 0.3333, 0.1615], ["C", 1.0, 0.5, 0.1748], ["C", 0.1667, 0.8333, 0.1748], ["C", 0.0, 0.0, 0.1748], ["C", 0.1667, 0.3333, 0.1748], ["C", 0.3333, 0.6667, 0.1748], ["C", 0.3333, 0.1667, 0.1748], ["C", 0.5, 0.5, 0.1748], ["C", 0.6667, 0.8333, 0.1748], ["C", 0.5, 1.0, 0.1748], ["C", 0.6667, 0.3333, 0.1748], ["C", 0.8333, 0.6667, 0.1748], ["C", 0.8333, 0.1667, 0.1748], ["Si", 1.0, 0.5, 0.2153], ["Si", 0.1667, 0.8333, 0.2153], ["Si", 0.0, 0.0, 0.2153], ["Si", 0.1667, 0.3333, 0.2153], ["Si", 0.3333, 0.6667, 0.2153], ["Si", 0.3333, 0.1667, 0.2153], ["Si", 0.5, 0.5, 0.2153], ["Si", 0.6667, 0.8333, 0.2153], ["Si", 0.5, 1.0, 0.2153], ["Si", 0.6667, 0.3333, 0.2153], ["Si", 0.8333, 0.6667, 0.2153], ["Si", 0.8333, 0.1667, 0.2153], ["C", 0.1667, 0.6667, 0.2288], ["C", 0.3333, 0.0, 0.2288], ["C", 0.1667, 0.1667, 0.2288], ["C", 0.3333, 0.5, 0.2288], ["C", 0.5, 0.8333, 0.2288], ["C", 0.5, 0.3333, 0.2288], ["C", 0.6667, 0.6667, 0.2288], ["C", 0.8333, 0.0, 0.2288], ["C", 0.6667, 0.1667, 0.2288], ["C", 0.8333, 0.5, 0.2288], ["C", 0.0, 0.8333, 0.2288], ["C", 0.0, 0.3333, 0.2288], ["H", 0.1667, 0.6667, 0.2517], ["H", 0.3333, 0.0, 0.2517], ["H", 0.1667, 0.1667, 0.2517], ["H", 0.3333, 0.5, 0.2517], ["H", 0.5, 0.8333, 0.2517], ["H", 0.5, 0.3333, 0.2517], ["H", 0.6667, 0.6667, 0.2517], ["H", 0.8333, 0.0, 0.2517], ["H", 0.6667, 0.1667, 0.2517], ["H", 0.8333, 0.5, 0.2517], ["H", 0.0, 0.8333, 0.2517], ["H", 0.0, 0.3333, 0.2517], ["B", 0.6744, 0.1111, 0.9502], ["B", 0.6968, 0.9871, 0.8672], ["N", 0.5133, 0.2434, 0.6644], ["B", 0.2023, 0.5081, 0.7637], ["B", 0.9988, 0.678, 0.7627], ["N", 0.3391, 0.7306, 0.6208], ["B", 0.6281, 0.7203, 0.8019], ["B", 0.1995, 0.1591, 0.7998], ["N", 0.3056, 0.1529, 0.8105], ["B", 0.3848, 0.1063, 0.8266], ["N", 0.8102, 0.0379, 0.7459], ["B", 0.6045, 0.1957, 0.909], ["N", 0.3703, 0.458, 0.8507], ["N", 0.6764, 0.8351, 0.7847], ["B", 0.682, 0.5613, 0.7289], ["B", 0.2009, 0.6942, 0.6337], ["B", 0.027, 0.5895, 0.6729], ["O", 0.6397, 0.2882, 0.886], ["B", 0.5979, 0.5888, 0.6481], ["N", 0.2135, 0.1467, 0.9201], ["N", 0.8594, 0.1716, 0.6206], ["N", 0.13, 0.7262, 0.7483], ["N", 0.6917, 0.0968, 0.8523], ["B", 0.1084, 0.2636, 0.7689], ["N", 0.5321, 0.1427, 0.8186], ["B", 0.382, 0.7884, 0.8156], ["N", 0.1085, 0.783, 0.8731], ["N", 0.1091, 0.3077, 0.9638], ["B", 0.988, 0.7463, 0.949], ["B", 0.2248, 0.9143, 0.8638], ["B", 0.6986, 0.8109, 0.9047], ["N", 0.2742, 0.784, 0.7951], ["O", 0.9975, 0.4465, 0.6182], ["O", 0.1682, 0.9425, 0.7022], ["B", 0.1064, 0.7472, 0.9063], ["B", 0.7454, 0.5042, 0.778], ["B", 0.5686, 0.3107, 0.746], ["B", 0.6086, 0.3661, 0.646], ["B", 0.4367, 0.8055, 0.6906], ["N", 0.8853, 0.0573, 0.6651], ["N", 0.3914, 0.9292, 0.7516], ["B", 0.4401, 0.8682, 0.6344], ["B", 0.2381, 0.597, 0.6822], ["O", 0.2723, 0.4937, 0.6834], ["B", 0.0593, 0.3175, 0.8706], ["B", 0.9963, 0.3192, 0.6302], ["N", 0.6996, 0.8887, 0.8822], ["B", 0.7089, 0.6642, 0.9493], ["N", 0.3072, 0.6398, 0.8251], ["N", 0.1244, 0.7843, 0.964], ["O", 0.7894, 0.1273, 0.9673], ["B", 0.574, 0.0462, 0.8315], ["O", 0.7341, 0.3732, 0.6965], ["B", 0.0085, 0.207, 0.667], ["B", 0.3534, 0.2432, 0.7183], ["N", 0.1627, 0.2804, 0.8824], ["N", 0.1634, 0.6289, 0.661], ["N", 0.1103, 0.7459, 0.6212], ["N", 0.6702, 0.3458, 0.9641], ["B", 0.3614, 0.1979, 0.9086], ["B", 0.0254, 0.1631, 0.9506], ["N", 0.0013, 0.5668, 0.7034], ["B", 0.9538, 0.8735, 0.6328], ["B", 0.9938, 0.462, 0.8399], ["B", 0.5991, 0.2511, 0.7958], ["N", 0.1604, 0.2314, 0.6686], ["N", 0.494, 0.2548, 0.7185], ["B", 0.3764, 0.6892, 0.7278], ["B", 0.5549, 0.3422, 0.8742], ["N", 0.5713, 0.5285, 0.9622], ["B", 0.8106, 0.0419, 0.6366], ["O", 0.506, 0.8995, 0.8271], ["N", 0.1406, 0.3156, 0.6205], ["O", 0.5903, 0.6027, 0.7192], ["B", 0.7405, 0.933, 0.7657], ["B", 0.471, 0.0612, 0.7591], ["B", 0.2072, 0.2526, 0.6369], ["B", 0.1839, 0.6341, 0.8072], ["N", 0.0002, 0.4817, 0.9638], ["N", 0.2156, 0.7325, 0.9177], ["N", 0.8375, 0.3792, 0.8442], ["N", 0.5851, 0.6115, 0.8184], ["O", 0.346, 0.3515, 0.7048], ["N", 0.7133, 0.1577, 0.9206], ["B", 0.1508, 0.9484, 0.6727], ["N", 0.5264, 0.0513, 0.9628], ["B", 0.2555, 0.3571, 0.6853], ["B", 0.2702, 0.513, 0.8416], ["N", 0.2762, 0.7045, 0.707], ["B", 0.2697, 0.8191, 0.766], ["B", 0.0578, 0.4026, 0.959], ["N", 0.3282, 0.0224, 0.852], ["B", 0.1907, 0.094, 0.9494], ["O", 0.0044, 0.9957, 0.6172], ["N", 0.0565, 0.6104, 0.828], ["O", 0.9886, 0.7441, 0.9197], ["B", 0.6166, 0.4295, 0.9595], ["B", 0.9464, 0.9767, 0.6783], ["B", 0.8639, 0.1888, 0.9088], ["O", 0.1429, 0.3689, 0.7508], ["O", 0.924, 0.5941, 0.6568], ["N", 0.9839, 0.0069, 0.7097], ["N", 0.8816, 0.6333, 0.7767], ["N", 0.0043, 0.9003, 0.6629], ["N", 0.6982, 0.4001, 0.8013], ["N", 0.8675, 0.7267, 0.6221], ["O", 0.8113, 0.6117, 0.7151], ["N", 0.8464, 0.6992, 0.9634], ["O", 0.333, 0.6121, 0.7522], ["B", 0.1263, 0.6728, 0.7197], ["B", 0.219, 0.7393, 0.9476], ["O", 0.1302, 0.5168, 0.786], ["N", 0.4602, 0.1512, 0.9208], ["B", 0.7197, 0.4123, 0.8326], ["N", 0.3172, 0.1137, 0.9649], ["N", 0.6921, 0.7343, 0.9263], ["N", 0.4924, 0.8576, 0.6633], ["O", 0.6394, 0.4966, 0.6579], ["B", 0.9663, 0.6814, 0.6333], ["B", 0.3718, 0.1541, 0.6506], ["N", 0.6111, 0.7039, 0.668], ["B", 0.58, 0.2889, 0.693], ["N", 0.5081, 0.7624, 0.711], ["B", 0.4326, 0.1001, 0.9498], ["B", 0.8415, 0.5093, 0.7054], ["O", 0.4968, 0.9986, 0.6214], ["O", 0.3142, 0.709, 0.9644], ["B", 0.3147, 0.3457, 0.8723], ["O", 0.9904, 0.321, 0.6614], ["N", 0.4123, 0.3013, 0.8855], ["N", 0.6919, 0.8928, 0.627], ["O", 0.2792, 0.0106, 0.6584], ["O", 0.6613, 0.3505, 0.6212], ["O", 0.5223, 0.5598, 0.6228], ["N", 0.9748, 0.1591, 0.9216], ["N", 0.5543, 0.2045, 0.7666], ["N", 0.6103, 0.431, 0.8491], ["B", 0.6029, 0.8184, 0.6527], ["B", 0.1131, 0.1883, 0.907], ["B", 0.5213, 0.5023, 0.8384], ["B", 0.0755, 0.6962, 0.85], ["B", 0.8019, 0.2478, 0.86], ["O", 0.229, 0.1394, 0.7325], ["N", 0.1061, 0.4256, 0.8487], ["N", 0.908, 0.2514, 0.8806], ["N", 0.0873, 0.1675, 0.7879], ["B", 0.8951, 0.0254, 0.7278], ["N", 0.6502, 0.4601, 0.7526], ["B", 0.1278, 0.0273, 0.7164], ["N", 0.3162, 0.2106, 0.627], ["N", 0.0485, 0.0484, 0.9628], ["B", 0.5786, 0.6882, 0.6988]]}, "structure_after_r2scan": {"lattice_angstrom": [[9.228, 5.328, 0.0], [-9.228, 5.328, 0.0], [0.0, 0.0, 46.775]], "sites_fractional": [["Si", 0.9979, 0.4865, 0.5846], ["Si", 0.1546, 0.8168, 0.5859], ["Si", 0.0004, 0.0003, 0.5823], ["Si", 0.1626, 0.3314, 0.5844], ["Si", 0.3341, 0.6771, 0.585], ["Si", 0.3275, 0.1731, 0.5888], ["Si", 0.5034, 0.5108, 0.5877], ["Si", 0.67, 0.8431, 0.5886], ["Si", 0.4982, 0.0014, 0.5861], ["Si", 0.6656, 0.3371, 0.5861], ["Si", 0.8357, 0.676, 0.5852], ["Si", 0.8335, 0.1646, 0.5846], ["C", 0.1628, 0.6592, 0.5708], ["C", 0.3268, 0.9986, 0.576], ["C", 0.1675, 0.1679, 0.5713], ["C", 0.3343, 0.5048, 0.5741], ["C", 0.5041, 0.8387, 0.5723], ["C", 0.4981, 0.3378, 0.5742], ["C", 0.6676, 0.6737, 0.5735], ["C", 0.8317, 0.9985, 0.5714], ["C", 0.6646, 0.1688, 0.5732], ["C", 0.8344, 0.5032, 0.5737], ["C", 0.0015, 0.8337, 0.5705], ["C", 0.9973, 0.327, 0.5695], ["Si", 0.1658, 0.6649, 0.5315], ["Si", 0.3314, 0.9998, 0.5333], ["Si", 0.1674, 0.1669, 0.5316], ["Si", 0.3337, 0.501, 0.5327], ["Si", 0.5016, 0.8342, 0.5322], ["Si", 0.4991, 0.3341, 0.5329], ["Si", 0.6668, 0.6685, 0.5326], ["Si", 0.8321, 0.999, 0.5317], ["Si", 0.6662, 0.1669, 0.5324], ["Si", 0.8338, 0.5008, 0.5325], ["Si", 0.0007, 0.833, 0.5312], ["Si", 0.9996, 0.332, 0.5308], ["C", 0.1667, 0.5, 0.5187], ["C", 0.3333, 0.8333, 0.5187], ["C", 0.1667, 1.0, 0.5187], ["C", 0.3333, 0.3333, 0.5187], ["C", 0.5, 0.6667, 0.5187], ["C", 0.5, 0.1667, 0.5187], ["C", 0.6667, 0.5, 0.5187], ["C", 0.8333, 0.8333, 0.5187], ["C", 0.6667, 1.0, 0.5187], ["C", 0.8333, 0.3333, 0.5187], ["C", 0.0, 0.6667, 0.5187], ["C", 0.0, 0.1667, 0.5187], ["Si", 0.1667, 0.5, 0.4782], ["Si", 0.3333, 0.8333, 0.4782], ["Si", 0.1667, 1.0, 0.4782], ["Si", 0.3333, 0.3333, 0.4782], ["Si", 0.5, 0.6667, 0.4782], ["Si", 0.5, 0.1667, 0.4782], ["Si", 0.6667, 0.5, 0.4782], ["Si", 0.8333, 0.8333, 0.4782], ["Si", 0.6667, 1.0, 0.4782], ["Si", 0.8333, 0.3333, 0.4782], ["Si", 0.0, 0.6667, 0.4782], ["Si", 0.0, 0.1667, 0.4782], ["C", 0.1667, 0.6667, 0.4647], ["C", 0.3333, 0.0, 0.4647], ["C", 0.1667, 0.1667, 0.4647], ["C", 0.3333, 0.5, 0.4647], ["C", 0.5, 0.8333, 0.4647], ["C", 0.5, 0.3333, 0.4647], ["C", 0.6667, 0.6667, 0.4647], ["C", 0.8333, 0.0, 0.4647], ["C", 0.6667, 0.1667, 0.4647], ["C", 0.8333, 0.5, 0.4647], ["C", 0.0, 0.8333, 0.4647], ["C", 0.0, 0.3333, 0.4647], ["Si", 0.1667, 0.6667, 0.4244], ["Si", 0.3333, 0.0, 0.4244], ["Si", 0.1667, 0.1667, 0.4244], ["Si", 0.3333, 0.5, 0.4244], ["Si", 0.5, 0.8333, 0.4244], ["Si", 0.5, 0.3333, 0.4244], ["Si", 0.6667, 0.6667, 0.4244], ["Si", 0.8333, 0.0, 0.4244], ["Si", 0.6667, 0.1667, 0.4244], ["Si", 0.8333, 0.5, 0.4244], ["Si", 0.0, 0.8333, 0.4244], ["Si", 0.0, 0.3333, 0.4244], ["C", 1.0, 0.5, 0.411], ["C", 0.1667, 0.8333, 0.411], ["C", 0.0, 0.0, 0.411], ["C", 0.1667, 0.3333, 0.411], ["C", 0.3333, 0.6667, 0.411], ["C", 0.3333, 0.1667, 0.411], ["C", 0.5, 0.5, 0.411], ["C", 0.6667, 0.8333, 0.411], ["C", 0.5, 1.0, 0.411], ["C", 0.6667, 0.3333, 0.411], ["C", 0.8333, 0.6667, 0.411], ["C", 0.8333, 0.1667, 0.411], ["Si", 1.0, 0.5, 0.3706], ["Si", 0.1667, 0.8333, 0.3706], ["Si", 0.0, 0.0, 0.3706], ["Si", 0.1667, 0.3333, 0.3706], ["Si", 0.3333, 0.6667, 0.3706], ["Si", 0.3333, 0.1667, 0.3706], ["Si", 0.5, 0.5, 0.3706], ["Si", 0.6667, 0.8333, 0.3706], ["Si", 0.5, 1.0, 0.3706], ["Si", 0.6667, 0.3333, 0.3706], ["Si", 0.8333, 0.6667, 0.3706], ["Si", 0.8333, 0.1667, 0.3706], ["C", 0.1667, 0.6667, 0.3571], ["C", 0.3333, 0.0, 0.3571], ["C", 0.1667, 0.1667, 0.3571], ["C", 0.3333, 0.5, 0.3571], ["C", 0.5, 0.8333, 0.3571], ["C", 0.5, 0.3333, 0.3571], ["C", 0.6667, 0.6667, 0.3571], ["C", 0.8333, 0.0, 0.3571], ["C", 0.6667, 0.1667, 0.3571], ["C", 0.8333, 0.5, 0.3571], ["C", 0.0, 0.8333, 0.3571], ["C", 0.0, 0.3333, 0.3571], ["H", 0.1667, 0.6667, 0.3342], ["H", 0.3333, 0.0, 0.3342], ["H", 0.1667, 0.1667, 0.3342], ["H", 0.3333, 0.5, 0.3342], ["H", 0.5, 0.8333, 0.3342], ["H", 0.5, 0.3333, 0.3342], ["H", 0.6667, 0.6667, 0.3342], ["H", 0.8333, 0.0, 0.3342], ["H", 0.6667, 0.1667, 0.3342], ["H", 0.8333, 0.5, 0.3342], ["H", 0.0, 0.8333, 0.3342], ["H", 0.0, 0.3333, 0.3342], ["Si", 0.9974, 0.4954, 1.0], ["Si", 0.1591, 0.8223, 0.9995], ["Si", 0.0097, 0.004, 0.9991], ["Si", 0.1585, 0.3264, 0.9999], ["Si", 0.3265, 0.6717, 0.998], ["Si", 0.331, 0.1555, 0.0004], ["Si", 0.5052, 0.5006, 0.9982], ["Si", 0.6681, 0.8331, 0.0064], ["Si", 0.5028, 0.0069, 0.9995], ["Si", 0.6693, 0.3342, 0.0], ["Si", 0.8392, 0.6706, 0.0001], ["Si", 0.8239, 0.161, 0.0014], ["C", 0.1632, 0.6615, 0.0146], ["C", 0.3314, 0.9908, 0.0139], ["C", 0.1706, 0.1684, 0.014], ["C", 0.3327, 0.5014, 0.0091], ["C", 0.5008, 0.8349, 0.0119], ["C", 0.4976, 0.3306, 0.0128], ["C", 0.6676, 0.6663, 0.0137], ["C", 0.8376, 0.9994, 0.013], ["C", 0.6656, 0.168, 0.015], ["C", 0.8345, 0.5019, 0.0136], ["C", 0.0021, 0.8364, 0.0137], ["C", 0.9943, 0.3273, 0.0145], ["Si", 0.1657, 0.6655, 0.0539], ["Si", 0.333, 0.998, 0.0537], ["Si", 0.1678, 0.1672, 0.0539], ["Si", 0.3326, 0.4997, 0.0524], ["Si", 0.4992, 0.8337, 0.0539], ["Si", 0.4988, 0.3325, 0.0533], ["Si", 0.6668, 0.6661, 0.0545], ["Si", 0.8351, 0.0002, 0.0544], ["Si", 0.6665, 0.1679, 0.0543], ["Si", 0.8343, 0.5005, 0.0536], ["Si", 0.0012, 0.8342, 0.0537], ["Si", 0.9985, 0.3324, 0.0541], ["C", 0.1667, 0.5, 0.0672], ["C", 0.3333, 0.8333, 0.0672], ["C", 0.1667, 1.0, 0.0672], ["C", 0.3333, 0.3333, 0.0672], ["C", 0.5, 0.6667, 0.0672], ["C", 0.5, 0.1667, 0.0672], ["C", 0.6667, 0.5, 0.0672], ["C", 0.8333, 0.8333, 0.0672], ["C", 0.6667, 1.0, 0.0672], ["C", 0.8333, 0.3333, 0.0672], ["C", 0.0, 0.6667, 0.0672], ["C", 0.0, 0.1667, 0.0672], ["Si", 0.1667, 0.5, 0.1077], ["Si", 0.3333, 0.8333, 0.1077], ["Si", 0.1667, 1.0, 0.1077], ["Si", 0.3333, 0.3333, 0.1077], ["Si", 0.5, 0.6667, 0.1077], ["Si", 0.5, 0.1667, 0.1077], ["Si", 0.6667, 0.5, 0.1077], ["Si", 0.8333, 0.8333, 0.1077], ["Si", 0.6667, 1.0, 0.1077], ["Si", 0.8333, 0.3333, 0.1077], ["Si", 0.0, 0.6667, 0.1077], ["Si", 0.0, 0.1667, 0.1077], ["C", 0.1667, 0.6667, 0.1211], ["C", 0.3333, 0.0, 0.1211], ["C", 0.1667, 0.1667, 0.1211], ["C", 0.3333, 0.5, 0.1211], ["C", 0.5, 0.8333, 0.1211], ["C", 0.5, 0.3333, 0.1211], ["C", 0.6667, 0.6667, 0.1211], ["C", 0.8333, 0.0, 0.1211], ["C", 0.6667, 0.1667, 0.1211], ["C", 0.8333, 0.5, 0.1211], ["C", 0.0, 0.8333, 0.1211], ["C", 0.0, 0.3333, 0.1211], ["Si", 0.1667, 0.6667, 0.1615], ["Si", 0.3333, 0.0, 0.1615], ["Si", 0.1667, 0.1667, 0.1615], ["Si", 0.3333, 0.5, 0.1615], ["Si", 0.5, 0.8333, 0.1615], ["Si", 0.5, 0.3333, 0.1615], ["Si", 0.6667, 0.6667, 0.1615], ["Si", 0.8333, 0.0, 0.1615], ["Si", 0.6667, 0.1667, 0.1615], ["Si", 0.8333, 0.5, 0.1615], ["Si", 0.0, 0.8333, 0.1615], ["Si", 0.0, 0.3333, 0.1615], ["C", 1.0, 0.5, 0.1748], ["C", 0.1667, 0.8333, 0.1748], ["C", 0.0, 0.0, 0.1748], ["C", 0.1667, 0.3333, 0.1748], ["C", 0.3333, 0.6667, 0.1748], ["C", 0.3333, 0.1667, 0.1748], ["C", 0.5, 0.5, 0.1748], ["C", 0.6667, 0.8333, 0.1748], ["C", 0.5, 1.0, 0.1748], ["C", 0.6667, 0.3333, 0.1748], ["C", 0.8333, 0.6667, 0.1748], ["C", 0.8333, 0.1667, 0.1748], ["Si", 1.0, 0.5, 0.2153], ["Si", 0.1667, 0.8333, 0.2153], ["Si", 0.0, 0.0, 0.2153], ["Si", 0.1667, 0.3333, 0.2153], ["Si", 0.3333, 0.6667, 0.2153], ["Si", 0.3333, 0.1667, 0.2153], ["Si", 0.5, 0.5, 0.2153], ["Si", 0.6667, 0.8333, 0.2153], ["Si", 0.5, 1.0, 0.2153], ["Si", 0.6667, 0.3333, 0.2153], ["Si", 0.8333, 0.6667, 0.2153], ["Si", 0.8333, 0.1667, 0.2153], ["C", 0.1667, 0.6667, 0.2288], ["C", 0.3333, 0.0, 0.2288], ["C", 0.1667, 0.1667, 0.2288], ["C", 0.3333, 0.5, 0.2288], ["C", 0.5, 0.8333, 0.2288], ["C", 0.5, 0.3333, 0.2288], ["C", 0.6667, 0.6667, 0.2288], ["C", 0.8333, 0.0, 0.2288], ["C", 0.6667, 0.1667, 0.2288], ["C", 0.8333, 0.5, 0.2288], ["C", 0.0, 0.8333, 0.2288], ["C", 0.0, 0.3333, 0.2288], ["H", 0.1667, 0.6667, 0.2517], ["H", 0.3333, 0.0, 0.2517], ["H", 0.1667, 0.1667, 0.2517], ["H", 0.3333, 0.5, 0.2517], ["H", 0.5, 0.8333, 0.2517], ["H", 0.5, 0.3333, 0.2517], ["H", 0.6667, 0.6667, 0.2517], ["H", 0.8333, 0.0, 0.2517], ["H", 0.6667, 0.1667, 0.2517], ["H", 0.8333, 0.5, 0.2517], ["H", 0.0, 0.8333, 0.2517], ["H", 0.0, 0.3333, 0.2517], ["B", 0.6682, 0.1007, 0.9499], ["B", 0.6835, 0.9538, 0.8648], ["N", 0.5066, 0.2227, 0.6626], ["B", 0.184, 0.4711, 0.7613], ["B", 0.9858, 0.6448, 0.7615], ["N", 0.3346, 0.7277, 0.6202], ["B", 0.593, 0.6608, 0.7963], ["B", 0.1829, 0.1197, 0.7978], ["N", 0.2919, 0.1132, 0.807], ["B", 0.3668, 0.0601, 0.8228], ["N", 0.7888, 0.9989, 0.7454], ["B", 0.5887, 0.1658, 0.9073], ["N", 0.3459, 0.4085, 0.8466], ["N", 0.6379, 0.7763, 0.7794], ["B", 0.6708, 0.5307, 0.7277], ["B", 0.1953, 0.6842, 0.6332], ["B", 0.0196, 0.5688, 0.6715], ["O", 0.6171, 0.2443, 0.8825], ["B", 0.5949, 0.5771, 0.6482], ["N", 0.2011, 0.1232, 0.9194], ["N", 0.8561, 0.1625, 0.6206], ["N", 0.1174, 0.6974, 0.747], ["N", 0.6776, 0.0605, 0.8491], ["B", 0.093, 0.2277, 0.767], ["N", 0.5142, 0.0967, 0.8149], ["B", 0.3656, 0.7465, 0.8141], ["N", 0.0908, 0.739, 0.8723], ["N", 0.1026, 0.2988, 0.9631], ["B", 0.9848, 0.7348, 0.9487], ["B", 0.2066, 0.868, 0.8613], ["B", 0.6884, 0.8008, 0.906], ["N", 0.2595, 0.7469, 0.7937], ["O", 0.9932, 0.4368, 0.6178], ["O", 0.1695, 0.9384, 0.7008], ["B", 0.0978, 0.7223, 0.9058], ["B", 0.7309, 0.4659, 0.7763], ["B", 0.5586, 0.2773, 0.7439], ["B", 0.601, 0.3505, 0.6455], ["B", 0.4306, 0.7874, 0.6908], ["N", 0.8798, 0.0453, 0.6651], ["N", 0.3798, 0.8916, 0.7501], ["B", 0.439, 0.8607, 0.6347], ["B", 0.2323, 0.5785, 0.6804], ["O", 0.2754, 0.4813, 0.6806], ["B", 0.0385, 0.2763, 0.8675], ["B", 0.9931, 0.3099, 0.6301], ["N", 0.6889, 0.8591, 0.8809], ["B", 0.7083, 0.6643, 0.9505], ["N", 0.2887, 0.5976, 0.8229], ["N", 0.1233, 0.7804, 0.9636], ["O", 0.7847, 0.1213, 0.9672], ["B", 0.557, 0.0038, 0.8288], ["O", 0.7283, 0.3425, 0.6942], ["B", 0.0038, 0.1946, 0.667], ["B", 0.351, 0.2272, 0.716], ["N", 0.1419, 0.2402, 0.8796], ["N", 0.1576, 0.6133, 0.6597], ["N", 0.1029, 0.7346, 0.6209], ["N", 0.6681, 0.3394, 0.9636], ["B", 0.3453, 0.1676, 0.9069], ["B", 0.018, 0.1528, 0.95], ["N", 0.9932, 0.5395, 0.7018], ["B", 0.9471, 0.8623, 0.6327], ["B", 0.975, 0.4231, 0.8372], ["B", 0.5856, 0.2099, 0.7932], ["N", 0.1543, 0.2164, 0.6679], ["N", 0.486, 0.2275, 0.7161], ["B", 0.3645, 0.6614, 0.7268], ["B", 0.5312, 0.2971, 0.8705], ["N", 0.5714, 0.5237, 0.9624], ["B", 0.8061, 0.0326, 0.6369], ["O", 0.4913, 0.8565, 0.8256], ["N", 0.1374, 0.307, 0.6204], ["O", 0.5863, 0.5834, 0.7189], ["B", 0.7101, 0.8852, 0.763], ["B", 0.4616, 0.0251, 0.7564], ["B", 0.2022, 0.2405, 0.6364], ["B", 0.1667, 0.5959, 0.8051], ["N", 0.0007, 0.4775, 0.9638], ["N", 0.2148, 0.7245, 0.9181], ["N", 0.8192, 0.3428, 0.8422], ["N", 0.5525, 0.5497, 0.8121], ["O", 0.3499, 0.3374, 0.7017], ["N", 0.7018, 0.1366, 0.9199], ["B", 0.1442, 0.9354, 0.6717], ["N", 0.5222, 0.0449, 0.9631], ["B", 0.2558, 0.344, 0.6835], ["B", 0.2481, 0.4668, 0.8381], ["N", 0.2666, 0.6808, 0.7058], ["B", 0.2567, 0.7854, 0.7649], ["B", 0.0534, 0.395, 0.9581], ["N", 0.3061, 0.9709, 0.8476], ["B", 0.1845, 0.083, 0.9491], ["O", 0.9989, 0.9854, 0.6171], ["N", 0.0381, 0.5727, 0.8258], ["O", 0.9785, 0.7158, 0.9196], ["B", 0.6153, 0.4236, 0.959], ["B", 0.939, 0.9623, 0.6783], ["B", 0.8512, 0.165, 0.9076], ["O", 0.1225, 0.3304, 0.7486], ["O", 0.917, 0.5775, 0.6558], ["N", 0.9773, 0.9911, 0.7096], ["N", 0.8666, 0.595, 0.7749], ["N", 0.997, 0.8867, 0.6626], ["N", 0.6837, 0.3583, 0.799], ["N", 0.862, 0.7155, 0.6219], ["O", 0.798, 0.5766, 0.7136], ["N", 0.8461, 0.6931, 0.9635], ["O", 0.3144, 0.573, 0.7495], ["B", 0.1166, 0.6472, 0.7183], ["B", 0.2193, 0.7355, 0.9476], ["O", 0.1114, 0.4801, 0.7835], ["N", 0.4479, 0.1288, 0.9201], ["B", 0.7019, 0.3731, 0.8301], ["N", 0.3139, 0.1095, 0.9647], ["N", 0.6889, 0.7456, 0.9305], ["N", 0.4878, 0.8428, 0.6635], ["O", 0.6275, 0.4781, 0.6578], ["B", 0.9591, 0.6683, 0.633], ["B", 0.3649, 0.1374, 0.6493], ["N", 0.6097, 0.6916, 0.668], ["B", 0.5739, 0.2614, 0.6911], ["N", 0.4988, 0.74, 0.7108], ["B", 0.4261, 0.0898, 0.9496], ["B", 0.833, 0.4783, 0.7039], ["O", 0.4984, 0.9918, 0.6217], ["O", 0.3157, 0.7081, 0.9647], ["B", 0.2914, 0.3006, 0.8688], ["O", 0.9874, 0.3098, 0.6613], ["N", 0.3894, 0.257, 0.882], ["N", 0.6881, 0.8828, 0.627], ["O", 0.2687, 0.9931, 0.6559], ["O", 0.6612, 0.3434, 0.6208], ["O", 0.5213, 0.5531, 0.6224], ["N", 0.9657, 0.143, 0.9212], ["N", 0.5474, 0.1688, 0.7635], ["N", 0.5866, 0.3858, 0.8457], ["B", 0.6001, 0.806, 0.653], ["B", 0.0986, 0.1611, 0.9058], ["B", 0.4942, 0.4497, 0.8342], ["B", 0.0568, 0.6533, 0.8488], ["B", 0.7835, 0.2108, 0.8578], ["O", 0.2255, 0.1329, 0.7312], ["N", 0.0841, 0.38, 0.8448], ["N", 0.8893, 0.2159, 0.8786], ["N", 0.073, 0.1335, 0.7864], ["B", 0.8826, 0.9996, 0.7278], ["N", 0.6353, 0.4256, 0.751], ["B", 0.1244, 0.0177, 0.7158], ["N", 0.3116, 0.2005, 0.6263], ["N", 0.0433, 0.0412, 0.9629], ["B", 0.5744, 0.6703, 0.6989]]}, "definitions": "The barrier for holes is the channel's valence edge less the insulator's, and that for electrons is the insulator's conduction edge less the channel's. By our own rule, the glass's valence edge passes over one filled level for every 20 anions, which in oxides usually puts it 0.2 to 0.7 eV under the highest, and with nitrogen can put it further. Its conduction edge passes over up to as many empty levels that are spread over fewer than ten atoms.", "run_times": ["r²SCAN and HSE06 on the channel's crystal (8 atoms): 8 s on 16 vCPUs (Intel Xeon).", "melt, quench and vibrations of the glass with PET-MAD, 6 runs (150 atoms): 3,141 to 7,347 s each on 4 vCPUs (AMD EPYC).", "r²SCAN relaxation of the glass in the DFT code, 6 runs (150 atoms): 185 to 853 s each on 16 vCPUs (AMD EPYC, Intel Xeon).", "levels of the glass in the DFT code, once with HSE06 and twice with dielectric-dependent PBE0, 6 runs (150 atoms): 237 to 1,122 s each on 16 vCPUs (AMD EPYC, Intel Xeon).", "melt and quench of the insulator on the channel with PET-MAD, 10 runs (320 atoms): 1,036 to 2,466 s each on 16 vCPUs (AMD EPYC).", "r²SCAN relaxation of the stack in the DFT code, 10 runs (416 atoms): 170 to 564 s each on 16 vCPUs (AMD EPYC, Intel Xeon)."]}